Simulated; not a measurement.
{"formula": "Sr2TiGeO6", "space_group": "Fm-3m", "property": "effective masses", "method": {"name": "r²SCAN without spin–orbit coupling or phonons, as the bare bands' conductivity masses, averaged over each edge's carriers at 300 K", "program": "The DFT code and BoltzTraP2 26.3.1", "known_error": "In our tests against HSE06 with spin–orbit coupling, r²SCAN's mean masses were 8% off for the electrons of 12 semiconductors and 13% off for the holes of nine, which were mostly too light."}, "notes": ["The distance to the next band is the least at one k-point, among the states within 0.1 eV of the edge.", "The remaining notes are on the crystal's structure and ground state.", "In a wide-gap oxide of Ti, V, Nb, Ta, Mo or W, the gap in r²SCAN is typically 0 to 15% below the measured edge of absorption, by our tests."], "values": {"electron_mass_mₑ": 2.3, "electron_density_of_states_mass_mₑ": 8.3, "effective_density_of_conduction_states_at_300_K_per_cm3": 6e+20, "conduction_bottom_at": "Γ", "distance_to_the_next_conduction_band_eV": 0.0, "hole_mass_mₑ": 1.8, "hole_density_of_states_mass_mₑ": 5.0, "effective_density_of_valence_states_at_300_K_per_cm3": 2.8e+20, "valence_top_at": "Γ", "distance_to_the_next_valence_band_eV": 0.0}, "structure": {"cell": {"a": 7.705}, "sites": [["Sr", "8c", 0.25, 0.25, 0.25], ["Ti", "4a", 0, 0, 0], ["Ge", "4b", 0.5, 0.5, 0.5], ["O", "24e", 0.2539, 0, 0]], "relaxed_in": "r²SCAN", "starting_structure": "a calculated one from the Alexandria database"}, "ground_state": {"method": "r²SCAN", "program": "dft", "energy_above_hull_meV_per_atom": 9, "magnetic_order": "none"}, "notes_on_the_results": {"notes": ["Three bands meet at the conduction bottom.", "Three bands meet at the valence top."]}, "run_times": {"this_property": ["r²SCAN single point with band energies, 2 runs (10 atoms, 5×5×5 k-mesh): 9 s (bands at 22 k-points) and 17 s (bands at 117 k-points) on 4 vCPUs (AMD EPYC).", "r²SCAN single point with band energies, 3 runs (10 atoms, 5×5×5 k-mesh): from 9 s (bands at 218 k-points) to 13 s (bands at 320 k-points) on 16 vCPUs (AMD EPYC), summing to 32 s.", "BoltzTraP2, band interpolation and Boltzmann transport (10 atoms, 6 bands, 337 irreducible k-points): 11 s on 4 vCPUs (AMD EPYC).", "Together these used 11 vCPU-minutes."]}}